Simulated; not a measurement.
{"formula": "AuAs2", "space_group": "Pa-3", "property": "band gap", "method": {"name": "HSE06, without phonons or spin–orbit coupling, but for the values that name the coupling", "program": "dft", "known_error": "In our tests HSE06 closed several narrow gaps, of up to 0.3 eV, and an optical one of 0.75 eV. A zero can also be false where the real crystal has a lower symmetry."}, "caution": "The crystal's structure or ground state is in some doubt; see the notes after the results.", "values": {"band_gap_eV": 0.0, "band_gap_with_spin_orbit_eV": 0.0}, "structure": {"cell": {"a": 6.253}, "sites": [["Au", "4a", 0, 0, 0], ["As", "8c", 0.3875, 0.3875, 0.3875]], "relaxed_in": "r²SCAN", "starting_structure": "a calculated one from the Alexandria database"}, "ground_state": {"method": "r²SCAN", "program": "dft", "energy_above_hull_meV_per_atom": 41, "band_gap_eV": 0.0, "band_gap_with_spin_orbit_eV": 0.0, "magnetic_order": "none"}, "notes_on_the_results": {"notes": ["When HSE06 is made self-consistent with spin–orbit coupling, there is still no gap.", "The remaining notes are on the crystal's structure and ground state.", "Another structure of this formula, one built by analogy with a form of AuGeAs, in space group C2/c, lies 36 meV per atom below the crystal."]}, "run_times": {"this_property": ["HSE06 single point with band energies (12 atoms, 54 k-points, bands at 4 k-points): 40 s on 16 vCPUs (Intel Xeon).", "r²SCAN+SOC single point with band energies (12 atoms, 108 k-points, with a search for the band edges over many further k-points): 23 s on 16 vCPUs (Intel Xeon).", "HSE06+SOC single point with band energies (12 atoms, 54 k-points, bands at 3 k-points): 5.5 min on 32 vCPUs (Intel Xeon).", "Together these used 3.2 vCPU-hours."]}}